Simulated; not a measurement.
{"formula": "Cu2In2Se3S", "space_group": "C2", "property": "doping limits", "method": {"name": "r²SCAN supercells of the charged native defects, at one k-point, corrected for their size, and set against HSE06's band edges", "program": "VASP 6.6.1, with our DFT code for the band edges and the permittivity, and pydefect 0.10.1 for the correction", "known_error": "Where two crystals' limits differed by 0.75 eV or more, the one with the lower value had reached the higher measured carrier density in 26 of 26 p-type pairs, mostly against three oxides, and 36 of 47 n-type ones, and in wide gaps the limits can be too hopeful by 0.7 eV or more."}, "notes": ["A limit is the Fermi level at which the first of these native defects costs nothing, and says nothing of whether a dopant dissolves or is shallow.", "The remaining notes are on the crystal's structure and ground state.", "r²SCAN puts Cu's and Ag's filled d levels too high, so such a compound's gap is typically 0.6 to 1.1 eV too narrow, and can close."], "structure": {"cell": {"a": 12.878, "b": 5.727, "c": 5.736, "beta": 116.42}, "sites": [["Cu", "4c", 0.118, 0, 0.8516], ["In", "4c", 0.1237, 0.4808, 0.3776], ["Se", "2a", 0, 0.7674, 0], ["Se", "4c", 0.2502, 0.2362, 0.2175], ["S", "2b", 0, 0.215, 0.5]], "relaxed_in": "r²SCAN", "starting_structure": "a calculated one, made by putting other elements into a structure from the Materials Project or the Crystallography Open Database and relaxing it with the learned potential PET-OMat"}, "values": {"host_band_gap_eV": 0.88, "p_type_limit_above_valence_band_eV": -0.13, "n_type_limit_below_conduction_band_eV": -0.22, "growth_for_these_limits": "the best for each doping"}, "ground_state": {"method": "r²SCAN", "program": "our DFT code", "energy_above_hull_meV_per_atom": 2, "magnetic_order": "none"}, "notes_on_the_results": {"notes": ["The limits are from vacancies of Cu, In, Se and S; interstitial Cu, In, Se and S; the antisites S on Cu, S on In, Se on Cu, Se on In, Cu on S, Cu on Se, In on S, In on Se, In on Cu and Cu on In. Net charges are in brackets, with any spin. With its electrons paired, each is taken at its usual charges, or, if it has none, at growing charges of both signs, up to one that is too great for it, and beyond 4 only as far as its ions' full charges lead. Unpaired electrons are tried where one of those states has a level for them. A listed state needn't be the defect's stable one anywhere in the gap, and at a high charge may include carriers that the host traps beside it. The supercell has 48 atoms, and its images lie 10.7 Å apart. There, at one mean-value k-point, away from Γ, VASP relaxed 108 defect structures with PBEsol, and then, with r²SCAN, each defect's best at each charge that it held. A relaxation stops, often at its first step in the second functional, once it is predicted to gain under 4 meV more in the first or 8 meV in the second, and that gain is counted. One that runs out of steps may have up to 50 meV left. The size correction (after Kumagai and Oba) uses a static permittivity of 12.3 to 13.2 by axis, from our DFT code's perturbation theory with r²SCAN. That functional gives this crystal a direct gap of only 0.15 eV, so the permittivity is a rough one, from a coarse k-mesh that avoids the points of high symmetry.", "Aligned by the mean electrostatic potential, HSE06's valence-band top lies 0.60 eV below r²SCAN's, and its conduction-band bottom 0.13 eV above r²SCAN's, whose gap is 0.15 eV with the supercell's settings. The chemical potentials are bounded by the crystal's competing phases, calculated in our DFT code with r²SCAN at 0 K. Any lower form of its own formula is ignored. These energies put the crystal 2 meV per atom above its competing phases of other formulas, which is within the functional's error, so it is taken as level with them, which narrows the chemical potentials' range or fixes them.", "p-type limit: −0.13 eV, counted from the valence-band top into the gap, and so inside the band. Only with the Fermi level there would In on Cu (2+) cost nothing. By HSE06's edges that is too near the edge to tell whether p-type doping is hindered. This is with chemical potentials, counted from the elements at 0 K, of −0.48 eV for Cu, −1.75 eV for In, 0.00 eV for Se and −0.16 eV for S, in equilibrium with elemental Se, solid CuInS₂ from the Materials Project, solid CuInSe₂ from the Materials Project and solid Cu₂InS₃ from Alexandria. The limit depends on how stable solid Cu₂InS₃ really is, for which only a predicted structure was used.", "In that growth, with the Fermi level at the valence-band top, the formation energies, in the order in which the donors would pin it, are 0.27 eV for In on Cu (2+), 2.86 eV for interstitial In (3+), 2.14 eV for the Se vacancy (2+), 1.10 eV for Se on In (+), 1.12 eV for interstitial Cu (+), 4.10 eV for In on S (3+), 1.39 eV for Se on Cu (+), 3.11 eV for interstitial In (2+, spin 1/2), 1.64 eV for S on In (+), 5.48 eV for In on Se (3+), 3.66 eV for In on S (2+, spin 1/2), 4.88 eV for In on Se (2+, spin 1/2), 2.58 eV for Cu on S (+), 2.63 eV for Cu on Se (+), 3.35 eV for the Se vacancy (+, spin 1/2), 3.36 eV for In on Se (+), 3.46 eV for In on S (+) and 3.56 eV for interstitial In (+). Where a defect costs more at a greater charge, by these energies it never takes that charge with the Fermi level in the gap. In on Cu (2+) has 1 S at 2.51 Å and 3 Se at 2.61 Å, where Cu had 1 S at 2.27 Å and 3 Se at 2.44 Å.", "n-type limit: −0.22 eV, counted from the conduction-band bottom into the gap, and so inside the band. Only with the Fermi level there would the Cu vacancy (−) and Cu on In (2−) cost nothing. By HSE06's edges that is too near the edge to tell whether n-type doping is hindered. This is with chemical potentials, counted from the elements at 0 K, of 0.00 eV for Cu, −1.00 eV for In, −0.62 eV for Se and −0.78 eV for S, in equilibrium with elemental Cu, solid CuInS₂ from the Materials Project and solid CuInSe₂ from the Materials Project.", "In that growth, with the Fermi level at the conduction-band bottom, the formation energies, in the order in which the acceptors would pin it, are 0.22 eV for the Cu vacancy (−), 0.43 eV for Cu on In (2−), 1.86 eV for the In vacancy (3−), 0.82 eV for Cu on In (−, spin 1/2), 2.09 eV for the In vacancy (2−, spin 1/2), 2.50 eV for the Se vacancy (2−), 2.58 eV for the S vacancy (2−), 4.03 eV for Cu on Se (3−), 3.61 eV for interstitial S (2−), 1.97 eV for the Se vacancy (−, spin 1/2), 4.11 eV for interstitial Se (2−), 2.15 eV for the S vacancy (−, spin 1/2), 2.56 eV for Cu on Se (−), 2.74 eV for Cu on S (−), 2.79 eV for interstitial S (−, spin 1/2), 3.12 eV for In on Se (−), 3.24 eV for interstitial Se (−, spin 1/2) and 3.31 eV for In on S (−). Where a defect costs more at a greater charge, by these energies it never takes that charge with the Fermi level in the gap. Around the Cu vacancy (−), its nearest S (at first 2.27 Å away) moves by under 0.05 Å on average, and its 3 nearest Se (at first 2.44 Å away) move about 0.1 Å inwards.", "The S vacancy (2+), the S vacancy (+), S on Cu (3+), S on Cu (+), S on Cu (2+), S on In (3+), S on In (2+), Se on Cu (3+), Se on Cu (2+), Se on In (3+), Se on In (2+), Cu on S (3+), Cu on S (2+), Cu on Se (3+), Cu on Se (2+), In on S (5+), In on S (4+), In on Se (5+) and In on Se (4+) are left out, since each doesn't hold that charge here, and takes electrons from the valence band or from distant atoms. Cu on S (3−), Cu on S (2−), Cu on Se (2−), In on S (3−), In on S (2−), In on Se (3−) and In on Se (2−) are left out, since each doesn't hold that charge here, and gives electrons to the conduction band or to distant atoms. Whether a defect holds a charge was tested only in PBEsol or r²SCAN, so a state that is left out might be held with the Fermi level between r²SCAN's band edge and HSE06's. Both limits lie beyond r²SCAN's own band edges, so such a state could pin the Fermi level sooner. A hole or an electron in a wide orbital that is made of a band's own states is taken to move with that band's edge from r²SCAN to HSE06. The formation energies above include that change, which is 0.13 eV for the Se vacancy (+, spin 1/2), 1.20 eV for In on S (3+), 0.60 eV for In on S (2+, spin 1/2), 2.40 eV for In on Se (3+), 1.80 eV for In on Se (2+, spin 1/2), 0.60 eV for the In vacancy (2−, spin 1/2) and 0.60 eV for Cu on In (−, spin 1/2)."]}, "run_times": {"this_property": ["Our DFT code, r²SCAN single point (8 atoms, 48 k-points): 13 s on 4 vCPUs (AMD EPYC).", "Our DFT code, HSE06 single point, 2 runs (8 atoms, 75 k-points): 71 s to 1.7 min each on 16 vCPUs (AMD EPYC).", "Our DFT code, HSE06 single point with band energies (8 atoms, 75 k-points, bands at 5 k-points): 98 s on 16 vCPUs (AMD EPYC).", "Our DFT code, r²SCAN single point with band energies (8 atoms, 5×5×5 k-mesh, bands at 4 k-points): 17 s on 4 vCPUs (AMD EPYC).", "Our DFT code, r²SCAN DFPT permittivity and Born charges with their ground state (8 atoms, 50 k-points): 2.9 min on 16 vCPUs (AMD EPYC).", "Our DFT code, r²SCAN DFPT Γ-point phonons with their ground state (8 atoms, 50 k-points): 15 min on 16 vCPUs (AMD EPYC).", "pydefect, finite-size charge corrections, 145 runs: 1 to 4 s each on 4 vCPUs, summing to 5.0 min.", "Its runs, timed or not, include those on the perfect crystal, and any on an element, but not those behind its hull of competing phases."]}}